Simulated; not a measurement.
{"material": "amorphous Y₉₀Hf₅Ta₅ oxide", "family": "amorphous high-κ oxides", "design": {"base": "Y", "second": "Ta", "second_percent": 5, "third": "Hf", "third_percent": 5, "fourth": null, "fourth_percent": 0, "nitrogen": 0}, "nominal_atomic_percent": {"Hf": 1.94, "O": 61.17, "Ta": 1.94, "Y": 34.95}, "method": "One cell of this glass, which learned potentials quenched from the melt and DFT then relaxed. One cell's values scatter about the glass's. Springs kept the hot anions from pairing. So fast a quench leaves more disorder than a real glass has, and the composition may really crystallise or unmix. VASP then calculated the cells in r²SCAN+rVV10 at one k-point, without spin. A cell counts as relaxed if no force is over 0.15 eV/Å. A learned potential proposes how the ions follow a strain or a field, and directions in which it slides are pinned. That can leave one cell's modulus a fifth too high. The moduli are Voigt's averages, an upper bound. Neighbours are counted within 1.32 times the cation's usual distance to its three nearest anions, and their means are over the cations. The mean bond length averages each kind of bond's median. The formation energy is from the elements' crystals and molecules, whose runs had their own cutoff and k-meshes, with no correction. The electrons' responses are plain r²SCAN's. The spectrum is of independent electrons on a finer mesh, with the empty bands raised by HSE06's shift. Tauc's line is fitted where α is 30,000 to 200,000 per cm, and no gap is given where it ends well below the cells' lowest transitions. The index is at 633 nm, from ε∞ in a finite field, with that spectrum's dispersion.", "check_against_measurements": {"summary": "Against measurements on dense films and bulk glasses of oxides and oxynitrides, this method's mean error, and its root-mean-square error in a change, were: density 1% low and 5% (45 cases); Young's modulus 18% low and 21% (29 cases); index 1% high and 3% (34 cases); dielectric constant κ 3% low and 37% (76 cases); Tauc gap 13% low and 23% (31 cases, and 1 with no value). Over amorphous materials of all sorts, they were 1% high and 2% for 50 bond lengths, and 1% high and 13% for 53 coordination numbers. No formation energy or thermal conductivity was compared.", "properties": {"density": {"bar": "met", "least_change_taken_as_resolved": "12%"}, "Young's modulus": {"bar": "missed, with an error in a change of 21% (23% among films), against a bar of 11% and 64% for predicting no change", "least_change_taken_as_resolved": "26%"}, "refractive index": {"bar": "missed, with an error in a change of 4.1% among films, against a bar of 3.5% and 19% for predicting no change", "least_change_taken_as_resolved": "7%"}, "dielectric constant κ": {"bar": "missed, with an error in a change of 37% (45% among films), against a bar of 15% and 90% for predicting no change", "least_change_taken_as_resolved": "57%"}, "Tauc gap": {"bar": "missed, with an error in a change of 23%, against a bar of 9% and 39% for predicting no change", "least_change_taken_as_resolved": "26%"}, "mean bond length": {"bar": "missed, with an error in a change of 2.7% among films, against a bar of 2% and 22% for predicting no change", "least_change_taken_as_resolved": "4%"}, "mean coordination number": {"bar": "missed, with an error in a change of 13% (15% among films), against a bar of 10% and 69% for predicting no change", "least_change_taken_as_resolved": "17%"}}}, "atoms_in_the_cell": {"Hf": 2, "O": 63, "Ta": 2, "Y": 36}, "density_g_per_cm3": 5.412, "youngs_modulus_gpa": 95.953, "mean_coordination": 6.1, "mean_bond_length_angstrom": 2.264, "formation_energy_ev_per_atom": -3.762, "static_dielectric_constant": 18.303, "refractive_index": 1.984, "tauc_gap_ev": 5.063, "bulk_modulus_gpa": 100.622, "shear_modulus_gpa": 35.775, "electronic_dielectric_constant": 3.82, "hse06_gap_between_levels_at_gamma_ev": 4.994, "failures": [], "structure_from_the_learned_potential": {"cubic_cell_side_angstrom": 11.499, "positions_angstrom": {"Hf": [[10.405, 10.094, 9.964], [7.397, 7.42, 1.924]], "O": [[8.975, 8.663, 9.427], [1.227, 1.783, 3.804], [11.466, 6.312, 10.997], [3.755, 1.288, 10.008], [3.402, 6.132, 10.588], [1.966, 1.663, 6.705], [11.447, 9.998, 8.241], [4.735, 2.324, 1.468], [0.01, 0.327, 10.274], [8.06, 2.773, 8.852], [3.268, 4.184, 6.515], [5.029, 0.903, 6.742], [9.982, 4.332, 2.545], [11.499, 9.108, 11.303], [7.905, 1.926, 0.2], [2.057, 7.28, 8.439], [9.047, 11.396, 8.77], [4.774, 2.891, 4.048], [9.763, 9.749, 4.442], [7.443, 2.946, 5.671], [7.713, 5.307, 7.71], [2.8, 9.649, 10.746], [1.848, 7.25, 1.537], [5.42, 7.996, 2.297], [5.039, 5.294, 3.792], [5.749, 8.988, 8.947], [6.757, 5.328, 1.654], [7.966, 5.037, 10.553], [10.931, 2.594, 8.66], [2.753, 10.416, 7.705], [6.886, 11.414, 3.299], [10.658, 3.771, 5.621], [5.678, 5.959, 9.162], [6.239, 0.112, 9.463], [5.558, 3.399, 7.928], [10.886, 8.092, 6.46], [10.718, 0.372, 6.26], [11.199, 7.695, 3.137], [5.583, 3.74, 10.64], [8.077, 8.448, 6.362], [10.402, 5.368, 8.777], [1.903, 1.675, 0.939], [9.882, 1.377, 2.986], [2.985, 7.437, 4.194], [1.266, 4.535, 3.43], [6.899, 7.747, 11.422], [6.183, 11.032, 0.618], [1.351, 4.337, 0.699], [9.336, 6.963, 1.135], [8.054, 9.346, 2.168], [7.697, 11.35, 6.026], [1.641, 10.072, 5.025], [3.022, 10.606, 2.024], [4.214, 4.776, 1.361], [7.261, 2.978, 2.741], [10.42, 3.21, 0.012], [4.387, 0.235, 3.976], [2.431, 3.84, 9.288], [5.179, 6.44, 6.519], [0.291, 10.491, 2.233], [5.298, 9.484, 4.965], [9.19, 10.74, 0.044], [7.619, 7.299, 3.958]], "Ta": [[5.532, 3.871, 2.516], [6.789, 4.324, 9.128]], "Y": [[7.142, 0.999, 7.743], [11.327, 11.477, 4.248], [0.471, 0.713, 7.937], [3.495, 5.726, 8.375], [5.77, 1.471, 11.094], [2.861, 5.782, 2.769], [5.154, 10.211, 2.363], [4.143, 10.498, 9.31], [11.375, 6.002, 1.684], [8.472, 3.957, 0.949], [0.258, 2.856, 1.943], [9.791, 7.511, 4.844], [9.563, 3.936, 7.505], [1.762, 8.915, 3.113], [9.551, 10.056, 6.897], [8.21, 0.344, 1.711], [5.406, 4.323, 5.869], [3.131, 1.356, 2.769], [1.518, 11.038, 0.347], [1.836, 7.636, 10.759], [3.162, 3.386, 11.365], [3.586, 2.32, 7.971], [5.125, 7.406, 4.51], [9.589, 1.615, 10.204], [1.355, 3.391, 5.378], [0.311, 4.28, 10.044], [1.303, 8.751, 7.042], [3.668, 10.837, 5.774], [7.533, 9.686, 4.533], [5.394, 6.093, 11.347], [7.188, 9.747, 10.468], [9.133, 3.072, 4.174], [9.446, 6.685, 10.265], [6.183, 1.256, 4.767], [6.708, 7.459, 7.733], [10.192, 9.123, 1.699]]}}, "structure_relaxed_by_dft": {"cubic_cell_side_angstrom": 11.477, "positions_angstrom": {"Hf": [[10.388, 10.069, 9.939], [7.381, 7.398, 1.905]], "O": [[8.951, 8.652, 9.377], [1.217, 1.783, 3.792], [11.439, 6.302, 10.979], [3.736, 1.273, 9.985], [3.37, 6.071, 10.575], [1.977, 1.643, 6.663], [11.431, 9.979, 8.217], [4.749, 2.316, 1.474], [0.008, 0.323, 10.247], [8.044, 2.769, 8.858], [3.269, 4.177, 6.508], [5.025, 0.909, 6.719], [9.974, 4.317, 2.556], [11.465, 9.074, 11.284], [7.879, 1.919, 0.207], [2.062, 7.272, 8.426], [9.033, 11.371, 8.748], [4.75, 2.897, 4.06], [9.75, 9.726, 4.39], [7.455, 2.932, 5.702], [7.677, 5.291, 7.685], [2.797, 9.619, 10.727], [1.862, 7.244, 1.537], [5.385, 7.931, 2.25], [5.059, 5.291, 3.803], [5.726, 8.969, 8.928], [6.745, 5.31, 1.657], [7.944, 5.025, 10.556], [10.911, 2.59, 8.635], [2.74, 10.409, 7.691], [6.866, 11.395, 3.284], [10.649, 3.779, 5.602], [5.667, 5.962, 9.164], [6.231, 0.115, 9.437], [5.54, 3.384, 7.933], [10.873, 8.088, 6.435], [10.684, 0.384, 6.241], [11.191, 7.68, 3.139], [5.556, 3.739, 10.63], [8.071, 8.42, 6.332], [10.333, 5.356, 8.778], [1.903, 1.676, 0.932], [9.868, 1.365, 2.955], [2.988, 7.445, 4.216], [1.293, 4.525, 3.409], [6.928, 7.714, 11.37], [6.149, 10.996, 0.607], [1.329, 4.325, 0.68], [9.317, 6.947, 1.153], [8.012, 9.33, 2.147], [7.686, 11.329, 6.004], [1.622, 10.071, 5.016], [3.011, 10.591, 2.029], [4.197, 4.762, 1.378], [7.256, 2.965, 2.775], [10.389, 3.205, 0.012], [4.377, 0.245, 3.959], [2.413, 3.822, 9.256], [5.175, 6.441, 6.52], [0.294, 10.478, 2.218], [5.286, 9.485, 4.902], [9.171, 10.713, 0.036], [7.599, 7.288, 3.94]], "Ta": [[5.528, 3.859, 2.525], [6.773, 4.32, 9.131]], "Y": [[7.129, 1.018, 7.72], [11.314, 11.457, 4.233], [0.477, 0.713, 7.914], [3.501, 5.711, 8.357], [5.749, 1.466, 11.07], [2.885, 5.794, 2.785], [5.132, 10.173, 2.369], [4.134, 10.481, 9.297], [11.368, 5.981, 1.693], [8.457, 3.939, 0.961], [0.255, 2.837, 1.936], [9.765, 7.483, 4.832], [9.532, 3.922, 7.481], [1.75, 8.897, 3.11], [9.533, 10.035, 6.885], [8.187, 0.335, 1.704], [5.417, 4.317, 5.877], [3.125, 1.369, 2.759], [1.519, 11.017, 0.346], [1.826, 7.61, 10.734], [3.149, 3.4, 11.333], [3.576, 2.311, 7.953], [5.138, 7.392, 4.51], [9.569, 1.61, 10.184], [1.368, 3.396, 5.361], [0.298, 4.277, 10.022], [1.313, 8.733, 7.02], [3.647, 10.841, 5.754], [7.527, 9.677, 4.518], [5.371, 6.093, 11.347], [7.174, 9.739, 10.438], [9.134, 3.041, 4.18], [9.407, 6.686, 10.271], [6.173, 1.261, 4.749], [6.718, 7.445, 7.737], [10.165, 9.108, 1.711]]}}, "run_times": ["melt and quench on the learned potential PET-MAD-S 1.6 (with VASP's single points, to correct its pressure), 6 runs (98 to 103 atoms): 4,434 to 15,657 s each on 4 vCPUs (AMD EPYC).", "r²SCAN+rVV10 relaxation in VASP, 6 runs (98 to 103 atoms): 269 to 985 s each on 16 vCPUs (AMD EPYC, Intel Xeon).", "r²SCAN response to a field in VASP, 4 runs (98 to 103 atoms): 2,258 to 3,347 s each on 16 vCPUs (AMD EPYC).", "r²SCAN+rVV10 force constants in VASP, 4 runs (98 to 103 atoms): 551 to 1,050 s each on 16 vCPUs (AMD EPYC, Intel Xeon).", "r²SCAN+rVV10 elastic constants in VASP, 6 runs (98 to 103 atoms): 718 to 1,918 s each on 16 vCPUs (AMD EPYC).", "HSE06 levels in VASP, 4 runs (98 to 103 atoms): 278 to 460 s each on 16 vCPUs (AMD EPYC).", "r²SCAN optical spectrum in VASP, 4 runs (98 to 103 atoms): 836 to 1,218 s each on 16 vCPUs (AMD EPYC, Intel Xeon)."]}